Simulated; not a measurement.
{"formula": "Ba2Pd4ZnGa3", "space_group": "P-4m2", "property": "orbital make-up of the electronic states", "method": {"name": "r²SCAN, with Löwdin's projections of the states", "program": "our DFT code", "known_error": "In our tests on 61 crystals, our DFT code and VASP agreed within 0.05 eV on a centre and 1 point on a share nine times in ten, but another choice of orbitals often changes a share by 10 to 60% of itself, and typically moves a centre by 0.1 eV, or by 0.3 for an early metal's d and 0.7 for a metal's p."}, "notes": ["Our DFT code projects the states on free atoms' orbitals, made orthogonal by Löwdin's method, and our own script averages over energy, so counts and shares are approximate.", "A shell's centre is the mean energy of the middle 80% of its filled states, over all its element's atoms, and its marks are the means around their 10% and 90% points. Its count includes its share of the bonds, so a formally empty shell has one too.", "In our tests against measurement (in arXiv:1505.05245 and arXiv:2007.11150), r²SCAN put the d states of Zn and Cd 1.6 to 3.2 eV too high.", "Energies are from the Fermi level, and states are counted down to −12 eV, or −17 for Ba 5p, Zn 3d, Ga 4s and Ga 4p. A shell may have gaps between its marks, so its centre is a mean and needn't be a level. Weight in a distant band can pull a mark far out, and the centre too.", "Densities of states are of both spins, and are converged to about 5%, except beside narrow peaks and in dips. Those at the Fermi level are averaged over about 0.1 eV, so beside a steep edge they take in its tail.", "The rest of the states lies in shells that aren't named, such as most elements' outer s, or in no orbital, as between the atoms. Most metals' empty p shells aren't projected on, so their neighbours' counts and shares take in part of that weight.", "The empty d shell of Ba is projected on for the shares, and not for the counts.", "The d shell of Ba is wide enough to take in part of the neighbours' states, so its weight at the Fermi level can be too high.", "These states are calculated without spin–orbit coupling, which would split Ba 5p."], "structure": {"cell": {"a": 4.526, "c": 10.337}, "sites": [["Ba", "2g", 0, 0.5, 0.2485], ["Pd", "1a", 0, 0, 0], ["Pd", "1b", 0.5, 0.5, 0], ["Pd", "2g", 0, 0.5, 0.6254], ["Zn", "1c", 0.5, 0.5, 0.5], ["Ga", "1d", 0, 0, 0.5], ["Ga", "2g", 0, 0.5, 0.8836]], "relaxed_in": "r²SCAN", "starting_structure": "a calculated one from the Alexandria database"}, "values": {"filled_shells": {"Ba 5p": {"electrons_per_atom": 5.9, "centre_eV": -13.46, "lower_mark_eV": -13.6, "upper_mark_eV": -12.4}, "Pd 4d": {"electrons_per_atom": 9.4, "centre_eV": -3.17, "lower_mark_eV": -4.4, "upper_mark_eV": -2.2}, "Zn 3d": {"electrons_per_atom": 10.0, "centre_eV": -7.34, "lower_mark_eV": -7.5, "upper_mark_eV": -7.1}, "Ga 4s": {"electrons_per_atom": 1.4, "centre_eV": -6.28, "lower_mark_eV": -7.7, "upper_mark_eV": -1.5}, "Ga 4p": {"electrons_per_atom": 2.3, "centre_eV": -2.56, "lower_mark_eV": -6.2, "upper_mark_eV": -0.3}}, "states_at_the_fermi_level_per_eV_per_atom": 0.5, "mean_states_per_eV_per_atom_in_ranges_from_the_fermi_level": {"−1.5 to 0 eV": 0.38, "−0.3 to 0 eV": 0.5, "0 to 0.3 eV": 0.5, "0 to 1.5 eV": 0.53}, "shares_at_the_fermi_level_percent": {"Ga 4p": 41, "Ba 5d": 21, "Pd 4d": 18, "Ga 4s": 5, "the rest": 15}, "states_at_the_fermi_level_per_eV_per_atom_of_its_element": {"Ba 5d": 0.53, "Pd 4d": 0.22, "Zn 3d": 0.007, "Ga 4s": 0.082, "Ga 4p": 0.7}}, "ground_state": {"method": "r²SCAN", "program": "our DFT code", "energy_above_hull_meV_per_atom": 29, "magnetic_order": "none"}, "notes_on_the_results": {"notes": ["Within 1.5 eV of the Fermi level the density of states, per eV and atom and averaged over about 0.1 eV, is highest (0.63) at +0.75 eV. Within 1.5 eV of the Fermi level it is lowest (0.28) at −0.85 eV."]}, "run_times": {"this_property": ["Our DFT code, r²SCAN single point with density of states, 2 runs (10 atoms, 256 k-points, 1,575-point k-mesh for the density of states): 35 to 38 s each on 16 vCPUs (AMD EPYC).", "Of these, the runs added for the analysis of the shells (methods run: r²SCAN) used 10 vCPU-minutes.", "Of these, the runs added for the analysis of the Fermi level (methods run: r²SCAN) used 9.3 vCPU-minutes.", "A calculation may also rest on runs that weren't added for it."]}}